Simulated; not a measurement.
{"formula": "C17H15ClO2", "space_group": "P2_1", "property": "band gap", "method": {"name": "HSE06, without phonons or spin–orbit coupling, but for the values that name the coupling", "program": "dft", "known_error": ""}, "notes": ["Coordinates of k are in the reciprocal axes of the conventional cell."], "values": {"band_gap_eV": 2.72, "gap_type": "direct", "valence_top_at": "Γ", "conduction_bottom_at": "Γ", "least_direct_gap_eV": 2.72, "band_gap_with_spin_orbit_eV": 2.72}, "structure": {"cell": {"a": 3.848, "b": 9.964, "c": 17.113, "beta": 91.04}, "sites": [["C", "2a", -0.0102, -0.0086, 0.1077], ["C", "2a", 0.0958, 0.5885, 0.8366], ["C", "2a", 0.1009, 0.5124, 0.9699], ["C", "2a", 0.0895, 0.3432, 0.345], ["C", "2a", 0.1845, 0.393, 0.418], ["C", "2a", 0.1691, 0.4172, 0.2792], ["C", "2a", 0.1923, 0.9677, 0.2673], ["C", "2a", 0.2875, 0.7019, 0.8596], ["C", "2a", 0.2873, 0.6265, -0.0055], ["C", "2a", 0.3056, 0.5811, 0.1387], ["C", "2a", 0.3193, 1, 0.3489], ["C", "2a", 0.3558, 0.5153, 0.4264], ["C", "2a", 0.3401, 0.5404, 0.2854], ["C", "2a", 0.3811, 0.7198, 0.9369], ["C", "2a", 0.3956, 0.6506, 0.0744], ["C", "2a", 0.4317, 0.588, 0.3599], ["C", "2a", 0.438, 0.6215, 0.216], ["H", "2a", 0.0435, 0.7481, 0.6606], ["H", "2a", 0.0242, 0.4378, 0.0124], ["H", "2a", 0.0243, 0.8792, 0.2654], ["H", "2a", 0.1285, 0.9013, 0.1248], ["H", "2a", 0.1037, 0.0177, 0.3881], ["H", "2a", 0.0977, 0.3759, 0.2228], ["H", "2a", 0.1244, 0.4981, 0.134], ["H", "2a", 0.3659, 0.7727, 0.8151], ["H", "2a", 0.4098, 0.9503, 0.2286], ["H", "2a", 0.4295, 0.5522, 0.4839], ["H", "2a", 0.4299, 0.2354, 0.9161], ["H", "2a", 0.4315, 0.1827, 0.6355], ["H", "2a", 0.4699, 0.9155, 0.3718], ["H", "2a", 0.4862, 0.0886, 0.3488], ["H", "2a", 0.4675, 0.3072, 0.0459], ["O", "2a", -0.0048, 0.0823, 0.2394], ["O", "2a", 0.371, 0.22, 0.7753], ["Cl", "2a", 0.0818, 0.2988, 0.4997]], "relaxed_in": "r²SCAN+rVV10", "starting_structure": "a measured one from the Crystallography Open Database"}, "ground_state": {"method": "r²SCAN+rVV10", "program": "dft", "energy_above_hull_meV_per_atom": 201, "band_gap_eV": 2.08, "magnetic_order": "none"}, "notes_on_the_results": {"notes": ["The valence bands are as high at the zone-boundary point k = (0, 0, 0.5), to within 0.01 eV.", "Spin–orbit coupling doesn't change the gap in r²SCAN on this structure, and so is taken not to change HSE06's."]}, "run_times": {"this_property": ["HSE06 single point with band energies (70 atoms, 24 k-points, bands at 4 k-points): 2.5 min on 32 vCPUs (Intel Xeon).", "r²SCAN single point, 2 runs (70 atoms): 14 s (16 k-points) and 21 s (64 k-points) on 16 vCPUs.", "r²SCAN single point with band energies, 2 runs (70 atoms, 16 k-points): 11 s (bands at 10 k-points) and 44 s (bands at 54 k-points) on 16 vCPUs.", "r²SCAN+SOC single point with band energies (70 atoms, 16 k-points, with a search for the band edges over many further k-points): 2.0 min on 16 vCPUs (AMD EPYC).", "Together these used 2.3 vCPU-hours.", "Of these, the runs added for a study of the band edges with spin–orbit coupling (methods run: r²SCAN, r²SCAN+SOC) used 55 vCPU-minutes.", "A calculation may also rest on runs that weren't added for it."]}}